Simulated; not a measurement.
{"formula": "RbBi3S5", "space_group": "Pnma", "property": "band gap under pressure", "method": {"name": "r²SCAN+rVV10, from cells of slightly less and more volume with the shape and atoms relaxed, at 0 K", "program": "dft", "known_error": "In our tests of r²SCAN on nine mostly stiff crystals without moments, the gap's dE/d ln V was on average 1.0 eV from the measured one and its dE/dP 7 meV per GPa, though a soft crystal's error per GPa can be many times that."}, "notes": ["The slopes leave out spin–orbit coupling, which can change them.", "The remaining notes are on the crystal's structure and ground state.", "Without spin–orbit coupling, the gap in r²SCAN+rVV10 of a compound of Pb, Bi or Po can be far wider than the real one, as it is in PbTe and Bi₂Te₃.", "With spin–orbit coupling a gap in r²SCAN+rVV10 is usually too narrow, so it needn't be nearer the real one than the gap without."], "caution": "Some of these results are doubtful; see the notes after them.", "structure": {"cell": {"a": 11.758, "b": 4.063, "c": 21.107}, "sites": [["Rb", "4c", 0.0036, 0.25, 0.1083], ["Bi", "4c", 0.1317, 0.25, 0.6434], ["Bi", "4c", 0.1492, 0.25, 0.307], ["Bi", "4c", 0.324, 0.25, 0.9739], ["S", "4c", 0.0148, 0.25, 0.4191], ["S", "4c", 0.2151, 0.25, 0.8663], ["S", "4c", 0.2418, 0.25, 0.1875], ["S", "4c", 0.2996, 0.25, 0.5257], ["S", "4c", 0.4902, 0.25, 0.759]], "relaxed_in": "r²SCAN+rVV10", "starting_structure": "a calculated one from the Materials Cloud three-dimensional crystals database, as copied in the data set Massive Atomic Diversity"}, "values": {"gap_slope_with_pressure_meV_per_GPa": 4.3, "gap_slope_with_log_volume_eV": -0.15, "least_direct_gap_slope_with_log_volume_eV": 0.14, "hydrostatic_bulk_modulus_GPa": 35.2}, "ground_state": {"method": "r²SCAN+rVV10", "program": "dft", "energy_above_hull_meV_per_atom": 0, "band_gap_eV": 1.7, "band_gap_with_spin_orbit_eV": 1.33, "magnetic_order": "none"}, "notes_on_the_results": {"notes": ["With 2% less and more volume (steps of 0.02 in ln V), and the shape and atoms relaxed, the pressure changes by +0.76 and −0.65 GPa, which is a bulk modulus of 35.2 GPa. Each 1% of volume changes a by 0.38%, b by 0.20% and c by 0.41%.", "The r²SCAN+rVV10 gap changes by +1 meV when squeezed and by −5 meV when stretched, so dE/d ln V is −0.15 eV and dE/dP is 4.3 meV per GPa. The two sides differ, so that slope is rough.", "The least direct gap changes by −6 meV when squeezed and by −1 meV when stretched, so its dE/d ln V is 0.14 eV and its dE/dP is −3.9 meV per GPa. The two sides differ, so that slope is rough.", "A slope of under 1 eV in the volume is within the method's error, so even its sign is unsure.", "The remaining notes are on the crystal's structure and ground state.", "The ground state's band edges weren't searched for again with spin–orbit coupling, so its gap with that may be too wide."]}, "run_times": {"this_property": ["r²SCAN+rVV10 relaxation in a fixed cell, 6 runs (36 atoms, 40 k-points): from 40 s (5 steps) to 2.0 min (4 steps) on 16 vCPUs, summing to 8.6 min.", "r²SCAN+rVV10 single point with band energies, 3 runs (36 atoms, 10 k-points, bands at 25 k-points): 16 to 45 s each on 16 vCPUs, summing to 84 s.", "Together these used 2.7 vCPU-hours."]}}